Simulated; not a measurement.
{"formula": "MgMnIr2", "space_group": "P4/mmm", "property": "Mössbauer parameters", "of": {"nucleus": "193Ir"}, "method": {"name": "r²SCAN", "program": "dft", "known_error": "These runs use the DFT code's usual PAW data, as the ground state did."}, "notes": ["The hyperfine field rests on the calculated magnetic order, leaves out its orbital and dipolar parts, which can be as large, and isn't given as a value. It has hardly been tested at this nucleus, and may be several times off.", "Spin–orbit coupling is left out, which can move the gradients at and beside Ir. In our tests it moved some heavy elements' by next to nothing, and Bi's in Bi₂Se₃ by over half.", "The gradients are those of the magnetic state, whose order, uneven filling of the orbitals or slight distortion can give a site a gradient or an asymmetry that the structure's symmetry forbids.", "The remaining notes are on the crystal's structure and ground state.", "r²SCAN can give a metal moments that are too large, or that the real one lacks, and can choose the wrong order."], "caution": "The crystal's structure or ground state is in some doubt; see the notes after the results.", "structure": {"cell": {"a": 3.042, "c": 6.142}, "sites": [["Mg", "1a", 0, 0, 0], ["Mn", "1b", 0, 0, 0.5], ["Ir", "2h", 0.5, 0.5, 0.2619]], "relaxed_in": "r²SCAN", "starting_structure": "a calculated one from the Alexandria database"}, "values": {"sites": {"Ir": {"isomer_shift_mm_per_s": 0.08, "quadrupole_splitting_mm_per_s": 0.64, "Vzz_1e21_V_per_m2": 3.93, "asymmetry": 0.55, "Vzz_axis": "at 23° to its shortest bond (to Mn)", "contact_hyperfine_field_T": null}}}, "ground_state": {"method": "r²SCAN", "program": "dft", "energy_above_hull_meV_per_atom": 46, "magnetic_order": "antiferromagnetic"}, "notes_on_the_results": {"notes": ["The parameters are for atoms at rest. Velocities are for the γ ray of 73 keV. The splitting has the sign of eQVzz, for the ground level's tabulated quadrupole moment Q of +751 mb (Stone, IAEA, INDC(NDS)-0833, 2021).", "At Ir, a coarser mesh of k-points changes the quadrupole splitting by 0.04 mm/s.", "At Ir the calculation gives a contact hyperfine field of size 11.2 T.", "By Löwdin's projections in the DFT code, Ir's d orbitals hold 8.31 electrons, and dxy + dx²−y² − (dxz + dyz)/2 − dz² is +0.03, with z along the axis of Vzz. These counts move charge from anions to cations, so they compare only between sites with like neighbours, and to about 0.03 electron. A positive imbalance makes Vzz more positive, but uneven p orbitals, which aren't counted, often outweigh it.", "The isomer shift is against Ir metal, from the density at the nucleus by a straight line that is fitted to the measured shifts of 7 sites. So few sites make the known error itself unsure, and five of them are complex ions, which we calculated in salts of our own choice.", "The remaining notes are on the crystal's structure and ground state.", "In its magnetic order, a distortion shifts atoms by up to 0.01 Å, which is averaged out in the structure that is given."]}, "run_times": {"this_property": ["r²SCAN single point with electric field gradients (16 atoms, 864 k-points, spin-polarised): 1.7 min on 16 vCPUs (Intel Xeon).", "r²SCAN single point with electric field gradients on a coarser k-mesh as a check (16 atoms, 384 k-points, spin-polarised): 70 s on 16 vCPUs (Intel Xeon).", "r²SCAN single point (16 atoms, 384 k-points, spin-polarised): 43 s on 16 vCPUs (Intel Xeon).", "Together these used 57 vCPU-minutes."]}}